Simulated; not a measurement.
{"material": "amorphous Hf₀.₆La₀.₄O₁.₈ on Ge", "family": "amorphous insulators on silicon, germanium and other cubic channels", "design": {"channel": "Ge", "host": "Hf", "guest": "La", "share": 0.4, "nitrogen": 0}, "what": "one cell of amorphous Hf₀.₆La₀.₄O₁.₈", "formula": "Hf21La14O63", "method": "Quenched from the melt with the learned potential PET-MAD, which also gave the vibrations, and relaxed with its cell in r²SCAN (our DFT code). The gap with vibrations is from one snapshot, so its difference from the gap at rest is noisy. A gap is at Γ. It passes over one filled level for every 20 anions, and up to as many empty ones that are spread over fewer than ten atoms. The optical permittivity is from r²SCAN in VASP.", "check_against_measurements": {"summary": "This method failed its check, against internal photoemission from one group on 12 channels and photoemission from seven groups on silicon. Between channels, a change in the insulator's conduction edge over the channel's valence edge was 0.68 eV off (root mean square), where 0.5 was allowed and predicting no change gives 0.70. A change of insulator was 0.69 eV off for electrons, against 0.64, and 0.87 for holes, against 0.92. Without silica, both were about twice as far off as predicting no change. Against internal photoemission, the conduction edges of insulators other than silica lay 0.5 eV too low on silicon, on average, and 0.5 eV too high on germanium. Barriers for holes were 0.7 eV too high on average, and Al₂O₃'s and HfO₂'s on silicon 0.9 to 2.3 eV too high. Nine of the alloy channels weren't compared, SiGe among them. The channel's gap, which the barrier for electrons subtracts, is unchecked, as are the density, the permittivity and the bonds.", "properties": {}}, "caveats": ["By our own rule, a cell is partly crystallised if its cations' strongest Bragg peak is over half a perfect crystal's. Glassy ones have 0.15 to 0.4 of it, and some lie between.", "The hybrid's gaps of these glasses can miss those of real films by about 2 eV either way. Silica's is 9.9 eV against a measured 8.9 (Afanas'ev and Stesmans, 2000)."], "quench_ps": 14.4, "partly_crystallised": false, "density_g_cm3": 7.614, "optical_permittivity_zz": 4.104, "gap_ev": {"r2scan": 4.402, "hse06": 5.449, "dielectric_dependent_pbe0": 6.141, "dielectric_dependent_pbe0_with_vibrations": 5.842}, "cations": {"Hf": {"anions_around": 5.81, "median_bond_angstrom": 2.073}, "La": {"anions_around": 7.0, "median_bond_angstrom": 2.478}}, "largest_force_left_ev_angstrom": 0.035, "structure_from_learned_potential": {"lattice_angstrom": [[11.309, 0.0, 0.0], [0.0, 11.309, 0.0], [0.0, 0.0, 11.309]], "sites_fractional": [["Hf", 0.9292, 0.2442, 0.6956], ["O", 0.1977, 0.2301, 0.3442], ["O", 0.1922, 0.6558, 0.4161], ["O", 0.5974, 0.8098, 0.5527], ["Hf", 0.3532, 0.1373, 0.3721], ["La", 0.6418, 0.2396, 0.5052], ["La", 0.0859, 0.0035, 0.5636], ["Hf", 0.674, 0.28, 0.9025], ["O", 0.4051, 0.8139, 0.3683], ["O", 0.7586, 0.424, 0.8277], ["O", 0.7755, 0.7666, 0.0884], ["Hf", 0.4483, 0.9053, 0.5183], ["O", 0.8846, 0.9171, 0.9223], ["O", 0.4596, 0.3421, 0.7065], ["O", 0.5451, 0.1622, 0.8425], ["La", 0.0947, 0.0883, 0.1964], ["Hf", 0.3956, 0.4259, 0.5423], ["O", 0.6021, 0.8705, 0.8329], ["Hf", 0.9675, 0.7958, 0.7826], ["La", 0.7111, 0.5839, 0.9659], ["O", 0.0199, 0.89, 0.1942], ["O", 0.5722, 0.4415, 0.5014], ["O", 0.0296, 0.6666, 0.1367], ["O", 0.2943, 0.0279, 0.2355], ["La", 0.8555, 0.7512, 0.4889], ["Hf", 0.9188, 0.5236, 0.1992], ["O", 0.8575, 0.3854, 0.2927], ["O", 0.9293, 0.471, 0.0291], ["La", 0.3915, 0.1845, 0.0162], ["Hf", 0.062, 0.3578, 0.0083], ["Hf", 0.4771, 0.7465, 0.8062], ["O", 0.7383, 0.5567, 0.1702], ["O", 0.7673, 0.126, 0.9173], ["O", 0.7653, 0.8469, 0.3312], ["Hf", 0.8708, 0.5349, 0.724], ["Hf", 0.3969, 0.8926, 0.1866], ["O", 0.5782, 0.865, 0.2016], ["Hf", 0.8204, 0.2257, 0.2051], ["O", 0.0029, 0.6523, 0.6751], ["O", 0.4813, 0.0284, 0.0812], ["Hf", 0.4305, 0.1683, 0.7059], ["O", 0.347, 0.8401, 0.0221], ["O", 0.1908, 0.4589, 0.9429], ["O", 0.9373, 0.4075, 0.6203], ["O", 0.3229, 0.5222, 0.1706], ["La", 0.3854, 0.4771, 0.8443], ["La", 0.2204, 0.6781, 0.6238], ["O", 0.9958, 0.2742, 0.86], ["O", 0.5262, 0.05, 0.6171], ["O", 0.0799, 0.4205, 0.2066], ["O", 0.0275, 0.1985, 0.5589], ["O", 0.4158, 0.6138, 0.5005], ["La", 0.0223, 0.3411, 0.4176], ["O", 0.3767, 0.8388, 0.6695], ["La", 0.2356, 0.9259, 0.8705], ["Hf", 0.9486, 0.8101, 0.0597], ["O", 0.5173, 0.6386, 0.9447], ["O", 0.3108, 0.445, 0.3856], ["O", 0.7567, 0.6083, 0.6265], ["O", 0.2546, 0.7542, 0.2165], ["O", 0.5231, 0.609, 0.7123], ["O", 0.0406, 0.8546, 0.4356], ["O", 0.2036, 0.2593, 0.0876], ["O", 0.2943, 0.0247, 0.5002], ["O", 0.666, 0.2312, 0.3056], ["Hf", 0.6718, 0.713, 0.2453], ["O", 0.7368, 0.0511, 0.4802], ["Hf", 0.2555, 0.3693, 0.2281], ["Hf", 0.0886, 0.7473, 0.3034], ["O", 0.9569, 0.6285, 0.345], ["Hf", 0.5939, 0.623, 0.5436], ["O", 0.5199, 0.3588, 0.9794], ["Hf", 0.6786, 0.9992, 0.324], ["O", 0.4098, 0.2673, 0.2267], ["O", 0.8713, 0.872, 0.6568], ["O", 0.1004, 0.0296, 0.9879], ["La", 0.7138, 0.995, 0.6944], ["O", 0.7197, 0.3123, 0.0731], ["O", 0.2771, 0.4852, 0.6586], ["La", 0.2262, 0.6538, 0.0299], ["O", 0.5182, 0.6191, 0.2496], ["O", 0.3051, 0.1195, 0.8139], ["O", 0.7573, 0.2131, 0.6816], ["O", 0.9509, 0.1734, 0.3172], ["O", 0.7627, 0.0542, 0.1775], ["O", 0.0772, 0.7821, 0.9336], ["O", 0.8627, 0.665, 0.8576], ["Hf", 0.9487, 0.0939, 0.9238], ["O", 0.9565, 0.2047, 0.0761], ["O", 0.121, 0.8617, 0.7101], ["Hf", 0.3524, 0.6335, 0.3279], ["O", 0.5056, 0.0324, 0.375], ["O", 0.9685, 0.0732, 0.7487], ["La", 0.662, 0.9531, 0.0144], ["O", 0.7012, 0.6381, 0.4019], ["O", 0.4141, 0.2428, 0.5104], ["La", 0.5744, 0.4061, 0.2031], ["O", 0.3047, 0.684, 0.8304]]}, "structure_after_r2scan": {"lattice_angstrom": [[10.924, -0.222, -0.089], [-0.222, 11.553, -0.184], [-0.089, -0.184, 11.587]], "sites_fractional": [["Hf", 0.9344, 0.2499, 0.703], ["O", 0.202, 0.2121, 0.3354], ["O", 0.2012, 0.6834, 0.4166], ["O", 0.6059, 0.7986, 0.5604], ["Hf", 0.3441, 0.116, 0.3855], ["La", 0.6363, 0.2176, 0.5094], ["La", 0.0923, 0.004, 0.5918], ["Hf", 0.6765, 0.27, 0.8799], ["O", 0.4296, 0.8223, 0.3661], ["O", 0.779, 0.413, 0.8238], ["O", 0.77, 0.7726, 0.0844], ["Hf", 0.4616, 0.9035, 0.5212], ["O", 0.8873, 0.9136, 0.9242], ["O", 0.4276, 0.3362, 0.7], ["O", 0.5191, 0.1689, 0.843], ["La", 0.0958, 0.0946, 0.1888], ["Hf", 0.3787, 0.4156, 0.5407], ["O", 0.5892, 0.8847, 0.8262], ["Hf", 0.9647, 0.787, 0.7921], ["La", 0.7063, 0.5563, 0.9702], ["O", 0.0226, 0.896, 0.197], ["O", 0.5707, 0.4279, 0.4927], ["O", 0.0253, 0.6727, 0.1402], ["O", 0.2945, 0.0258, 0.237], ["La", 0.8505, 0.7555, 0.4916], ["Hf", 0.9283, 0.5226, 0.204], ["O", 0.833, 0.3897, 0.2839], ["O", 0.9302, 0.4632, 0.0373], ["La", 0.4469, 0.2255, 0.0581], ["Hf", 0.069, 0.357, 0.0169], ["Hf", 0.4822, 0.7426, 0.791], ["O", 0.7486, 0.5691, 0.1726], ["O", 0.7626, 0.1116, 0.9037], ["O", 0.7664, 0.8501, 0.3368], ["Hf", 0.868, 0.5307, 0.7174], ["Hf", 0.4012, 0.9017, 0.1825], ["O", 0.5865, 0.8823, 0.1999], ["Hf", 0.8128, 0.2244, 0.1927], ["O", 0.0039, 0.6496, 0.6802], ["O", 0.4771, 0.0398, 0.0799], ["Hf", 0.4137, 0.1628, 0.6988], ["O", 0.3593, 0.8368, 0.0255], ["O", 0.195, 0.4662, 0.9524], ["O", 0.9384, 0.4017, 0.6202], ["O", 0.2896, 0.5371, 0.2038], ["La", 0.3815, 0.4802, 0.8349], ["La", 0.2141, 0.6783, 0.6219], ["O", 0.0108, 0.2692, 0.8634], ["O", 0.5266, 0.0515, 0.619], ["O", 0.0715, 0.4064, 0.2114], ["O", 0.0326, 0.1967, 0.5702], ["O", 0.418, 0.5853, 0.468], ["La", 0.0271, 0.3282, 0.4243], ["O", 0.3788, 0.8249, 0.651], ["La", 0.2495, 0.9289, 0.8778], ["Hf", 0.9503, 0.8124, 0.0633], ["O", 0.5302, 0.6429, 0.9206], ["O", 0.2438, 0.4118, 0.4204], ["O", 0.7573, 0.5919, 0.6085], ["O", 0.2555, 0.7732, 0.217], ["O", 0.5075, 0.6002, 0.693], ["O", 0.0363, 0.8609, 0.4445], ["O", 0.2239, 0.2718, 0.0942], ["O", 0.2937, 0.0035, 0.4978], ["O", 0.6797, 0.203, 0.3156], ["Hf", 0.6744, 0.7282, 0.2348], ["O", 0.7433, 0.0438, 0.4876], ["Hf", 0.2583, 0.3732, 0.2463], ["Hf", 0.0867, 0.7633, 0.3096], ["O", 0.9577, 0.6373, 0.3463], ["Hf", 0.5901, 0.6185, 0.5402], ["O", 0.5472, 0.3873, 0.9336], ["Hf", 0.6898, 0.0076, 0.322], ["O", 0.4354, 0.3237, 0.2399], ["O", 0.8712, 0.8603, 0.6673], ["O", 0.1078, 0.0326, 0.982], ["La", 0.7246, 0.9956, 0.7022], ["O", 0.6887, 0.2709, 0.0617], ["O", 0.2707, 0.4932, 0.6534], ["La", 0.2286, 0.6596, 0.0343], ["O", 0.5127, 0.6398, 0.2221], ["O", 0.2634, 0.0874, 0.7455], ["O", 0.7495, 0.2157, 0.6949], ["O", 0.9486, 0.183, 0.3057], ["O", 0.7748, 0.0491, 0.1721], ["O", 0.0797, 0.7798, 0.9413], ["O", 0.8502, 0.6546, 0.8512], ["Hf", 0.9513, 0.0923, 0.9192], ["O", 0.9551, 0.2038, 0.068], ["O", 0.1216, 0.859, 0.726], ["Hf", 0.356, 0.6596, 0.3222], ["O", 0.5131, 0.0406, 0.3813], ["O", 0.9505, 0.0759, 0.7458], ["La", 0.6597, 0.9506, 0.0111], ["O", 0.6819, 0.6332, 0.3872], ["O", 0.4067, 0.2328, 0.5119], ["La", 0.6182, 0.445, 0.2897], ["O", 0.3073, 0.6952, 0.829]]}, "run_times": ["r²SCAN and HSE06 on the channel's crystal in our DFT code (8 atoms): 44 s on 16 vCPUs (Intel Xeon).", "melt, quench and vibrations of the glass with PET-MAD, 6 runs (98 atoms): 1,473 to 1,861 s each on 4 vCPUs (AMD EPYC).", "r²SCAN relaxation of the glass in our DFT code, 6 runs (98 atoms): 194 to 507 s each on 16 vCPUs (AMD EPYC, Intel Xeon).", "levels of the glass in our DFT code, once with HSE06 and twice with dielectric-dependent PBE0, 6 runs (98 atoms): 481 to 1,260 s each on 16 vCPUs (AMD EPYC, Intel Xeon).", "melt and quench of the insulator on the channel with PET-MAD, 10 runs (216 atoms): 519 to 1,538 s each on 16 vCPUs (AMD EPYC, Intel Xeon).", "r²SCAN relaxation of the stack in our DFT code, 10 runs (216 atoms): 278 to 706 s each on 16 vCPUs (AMD EPYC, Intel Xeon)."]}